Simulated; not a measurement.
{"formula": "La2PdSe3", "space_group": "Pnma", "property": "spin–orbit splittings at the band edges", "method": {"name": "r²SCAN with spin–orbit coupling", "program": "dft", "known_error": "In our tests on 11 semiconductors with no atom heavier than tellurium, r²SCAN's split-off energies were typically 5% under the measured ones (in Carrier and Wei, arXiv:cond-mat/0403409), while its gaps are usually too narrow, and its spin splittings have had only one test against measurement (Sakano et al., arXiv:1205.3005)."}, "notes": ["The bands, and so the gap, were made self-consistent with spin–orbit coupling, with no atom moved.", "The crystal has an inversion, which with time reversal keeps every level twofold, so no band's spins are split.", "Coordinates of k are in the reciprocal axes of the conventional cell."], "caution": "The crystal's structure or ground state is in some doubt; see the notes after the results.", "structure": {"cell": {"a": 8.524, "b": 4.219, "c": 16.533}, "sites": [["La", "4c", 0.0866, 0.25, 0.2176], ["La", "4c", 0.2684, 0.25, 0.9716], ["Pd", "4c", 0.123, 0.25, 0.633], ["Se", "4c", 0.0275, 0.25, 0.3994], ["Se", "4c", 0.1883, 0.25, 0.7852], ["Se", "4c", 0.3974, 0.25, 0.5732]], "relaxed_in": "r²SCAN+rVV10", "starting_structure": "a calculated one from the Alexandria database"}, "values": {"r²SCAN_gap_without_the_coupling_eV": 0.48, "r²SCAN_gap_with_the_coupling_eV": 0.47, "valence_top_at": "near k = (0.38, 0, 0)", "conduction_bottom_at": "near k = (0.12, 0, 0)", "valence_spin_splitting_meV": 0, "valence_spin_splitting_coefficient_α_eV_Å": 0, "conduction_spin_splitting_meV": 0, "conduction_spin_splitting_coefficient_α_eV_Å": 0}, "ground_state": {"method": "r²SCAN+rVV10", "program": "dft", "energy_above_hull_meV_per_atom": 46, "magnetic_order": "none"}, "notes_on_the_results": {"notes": ["Without the coupling, neither edge is a threefold level that lies clear of the other bands, so no split-off energy is given.", "The remaining notes are on the crystal's structure and ground state.", "In r²SCAN+rVV10, a gap as narrow as this crystal's is often half the real one, or less."]}, "run_times": {"this_property": ["r²SCAN single point (24 atoms, 16 k-points): 19 s on 4 vCPUs (AMD EPYC 9R45).", "r²SCAN single point (24 atoms, 80 k-points): 12 s on 16 vCPUs (AMD EPYC).", "r²SCAN single point with band energies (24 atoms, 36 k-points, bands at 66 k-points): 64 s on 16 vCPUs (Intel Xeon).", "r²SCAN single point with band energies (24 atoms, 36 k-points, bands at 15 k-points): 36 s on 4 vCPUs (Intel Xeon 6975P-C).", "r²SCAN+SOC single point with band energies (24 atoms, 30 k-points, with a search for the band edges over many further k-points): 54 s on 16 vCPUs (AMD EPYC).", "Together these used 38 vCPU-minutes."]}}